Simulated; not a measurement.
{"formula": "Rb2Ni(SO4)2·6H2O", "space_group": "P2_1/c", "property": "orbital make-up of the electronic states", "method": {"name": "r²SCAN+U (U = 2.4 eV on Ni), with Löwdin's projections of the states", "program": "our DFT code", "known_error": "In our tests on eleven compounds of Cr to Ni, VASP's U, which acts on other orbitals than our DFT code's, gave the d states 1 to 9 points more of the valence edge, in one made the lowest empty state another band's, and moved the d states' centre up by up to 0.4 eV and the anion's p down by up to 0.6 in the five where those were compared, while another choice of orbitals often changes a share by 10 to 60% of itself."}, "notes": ["Our DFT code projects the states on free atoms' orbitals, made orthogonal by Löwdin's method, and our own script averages over energy, so counts and shares are approximate.", "A shell's centre is the mean energy of the middle 80% of its filled states, over all its element's atoms, and its marks are the means around their 10% and 90% points. Its count includes its share of the bonds, so a formally empty shell has one too.", "What a shell has below the lowest energy that is counted, as in the 2s bands of N, O and F, is left out, so its count can be short.", "Energies are from the valence-band top, and states are counted down to −12 eV, or −17 for Rb 4p. A shell may have gaps between its marks, so its centre is a mean and needn't be a level. Weight in a distant band can pull a mark far out, and the centre too.", "The U lowers the filled states of the shell that it acts on and raises the empty ones, so these figures depend on its size.", "The shares of the highest filled and the lowest empty state are means over any states that are degenerate with them. Those within 0.3 eV can differ, since a flatter band nearby can outweigh that state.", "The rest of the states lies in shells that aren't named, such as most elements' outer s, or in no orbital, as between the atoms. Most metals' empty p shells aren't projected on, so their neighbours' counts and shares take in part of that weight.", "These states are calculated without spin–orbit coupling, which would split Rb 4p.", "The remaining notes are on the crystal's structure and ground state.", "In our tests on oxides of divalent Mn or Ni, the gap in r²SCAN with a U was mostly too narrow, by up to 1.8 eV.", "r²SCAN+U can choose the wrong magnetic order, or give one to a crystal that really has none."], "caution": "The crystal's structure or ground state is in some doubt; see the notes after the results.", "structure": {"cell": {"a": 6.234, "b": 12.349, "c": 9.077, "beta": 105.95}, "sites": [["Rb", "4e", 0.3477, 0.1513, 0.633], ["Ni", "2a", 0, 0, 0], ["H", "4e", 0.009, 0.6856, 0.645], ["H", "4e", 0.0731, 0.596, 0.772], ["H", "4e", 0.0855, 0.1254, 0.244], ["H", "4e", 0.3159, 0.0922, 0.2129], ["H", "4e", 0.3202, 0.6423, 0.5262], ["H", "4e", 0.3389, 0.557, 0.4046], ["S", "4e", 0.2702, 0.6376, 0.0958], ["O", "4e", 0.0247, 0.1108, 0.8315], ["O", "4e", 0.0576, 0.6761, 0.1222], ["O", "4e", 0.16, 0.1125, 0.1636], ["O", "4e", 0.2252, 0.571, 0.9554], ["O", "4e", 0.2993, 0.5648, 0.5014], ["O", "4e", 0.3944, 0.5704, 0.2278], ["O", "4e", 0.4109, 0.732, 0.0827]], "relaxed_in": "r²SCAN+U (U = 2.4 eV on Ni)", "starting_structure": "a measured one from the Crystallography Open Database"}, "values": {"filled_shells": {"Rb 4p": {"electrons_per_atom": 6.0, "centre_eV": -8.43, "lower_mark_eV": -8.6, "upper_mark_eV": -8.1}, "Ni 3d": {"electrons_per_atom": 8.2, "centre_eV": -1.8, "lower_mark_eV": -4.7, "upper_mark_eV": -0.5}, "H 1s": {"electrons_per_atom": 0.4, "centre_eV": -7.11, "lower_mark_eV": -8.4, "upper_mark_eV": -4.3}, "S 3p": {"electrons_per_atom": 1.2, "centre_eV": -5.79, "lower_mark_eV": -7.2, "upper_mark_eV": -3.9}, "O 2p": {"electrons_per_atom": 5.0, "centre_eV": -3.22, "lower_mark_eV": -7.3, "upper_mark_eV": -0.4}}, "shares_within_0.3_eV_of_the_valence_band_top_percent": {"O 2p": 87, "Ni 3d": 11, "the rest": 2}, "shares_within_0.3_eV_of_the_conduction_band_bottom_percent": {"Ni 3d": 86, "O 2p": 9, "H 1s": 1, "the rest": 4}, "shares_of_the_highest_filled_state_percent": {"O 2p": 74, "Ni 3d": 24, "the rest": 2}, "shares_of_the_lowest_empty_state_percent": {"Ni 3d": 87, "O 2p": 8, "H 1s": 1, "the rest": 4}, "other_spins_edge_below_the_valence_band_top_eV": 0.24, "other_spins_edge_above_the_conduction_band_bottom_eV": 0.56, "top_and_bottom_have_opposite_spins": true}, "ground_state": {"method": "r²SCAN+U", "program": "our DFT code", "energy_above_hull_meV_per_atom": 0, "magnetic_order": "ferromagnetic", "kind_of_order_is_decided_in_this_method": false}, "notes_on_the_results": {"notes": ["The highest energy at which Rb 4p holds most of the states is −8.19 eV, and the next band begins 0.30 eV above that.", "The remaining notes are on the crystal's structure and ground state.", "The magnetic order is undecided, since the lowest states are too close to rank with confidence."]}, "run_times": {"this_property": ["Our DFT code, r²SCAN+U single point with density of states (62 atoms, 45 k-points, 350-point k-mesh for the density of states, spin-polarised): 4.7 min on 16 vCPUs (AMD EPYC)."]}}